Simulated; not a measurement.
{"series": "Be on Ga's site in different crystals, at a charge of −1, as a scatterer of heat", "what_changes": "the host, in order of its own conductivity", "about": "These values are gathered from the members' own records, and the series may have further members that aren't given here. A pair of members is compared in the methods that have both. The methods disagree on it if two put it in opposite orders, each by more than any stated margin, and it's otherwise too close to tell if one is within that margin. Signs are counted likewise. A percentage is null where the mean size is within the margin. Agreement between methods doesn't show that they're right.", "quantities": [{"quantity": "the thermal resistivity that 1e20 defects per cm³ add at 300 K, in m K/kW", "methods_and_checks": ["Each value is from VASP's force constants in that method, our T-matrix for one defect, and phono3py's Boltzmann equation, with our own sum over the three lowest branches. HSE06 and PBEsol take part of their force constants from r²SCAN, so the three aren't independent. Scattering by free carriers is left out, and for dopants that give them the measured added resistivity is typically four times r²SCAN's. For other impurities r²SCAN's is typically off by a factor of 1.6, either way. Both missed our pass mark of 1.5. Defects nearly always lower the conductivity, so the tally of signs says little here."], "members": [{"member": "β-Ga2O3", "note": "It's at 4i (0.0907, 0, 0.295).", "r²SCAN": 4.55, "HSE06": 4.8, "PBEsol": 4.58}, {"member": "ordered InGaZnO4", "r²SCAN": 6.77, "HSE06": 6.31, "PBEsol": 7.24}, {"member": "GaAs", "r²SCAN": 6.46, "HSE06": 6.07, "PBEsol": 6.16}, {"member": "GaN", "r²SCAN": 2.22, "HSE06": 2.07, "PBEsol": 2.24}], "agreement": {"all methods": {"on_each_member's_sign": {"agree": 4, "disagree": 0}, "on_each_pair's_order": {"agree": 6, "disagree": 0}}, "HSE06 against r²SCAN": {"on_each_member's_sign": {"agree": 4, "disagree": 0}, "on_each_pair's_order": {"agree": 6, "disagree": 0}, "mean_difference": -0.188, "mean_absolute_difference_as_percent_of_the_mean_size": 6.2, "mean_absolute_difference_in_changes_between_members_as_percent_of_their_mean_size": 15.2}, "PBEsol against r²SCAN": {"on_each_member's_sign": {"agree": 4, "disagree": 0}, "on_each_pair's_order": {"agree": 6, "disagree": 0}, "mean_difference": 0.055, "mean_absolute_difference_as_percent_of_the_mean_size": 4.1, "mean_absolute_difference_in_changes_between_members_as_percent_of_their_mean_size": 14.9}}}, {"quantity": "the fall in the conductivity, as a mean over directions, at 300 K with 1e20 defects per cm³, in per cent", "methods_and_checks": ["Each value is from VASP's force constants in that method, our T-matrix for one defect, and phono3py's Boltzmann equation, with our own sum over the three lowest branches. HSE06 and PBEsol take part of their force constants from r²SCAN, so the three aren't independent. Scattering by free carriers is left out, and for dopants that give them the measured added resistivity is typically four times r²SCAN's. For other impurities r²SCAN's is typically off by a factor of 1.6, either way. Both missed our pass mark of 1.5. Defects nearly always lower the conductivity, so the tally of signs says little here."], "members": [{"member": "β-Ga2O3", "note": "It's at 4i (0.0907, 0, 0.295).", "r²SCAN": 8.0, "HSE06": 7.3, "PBEsol": 7.3}, {"member": "ordered InGaZnO4", "r²SCAN": 14.3, "HSE06": 13.8, "PBEsol": 14.4}, {"member": "GaAs", "r²SCAN": 21.8, "HSE06": 22.2, "PBEsol": 18.5}, {"member": "GaN", "r²SCAN": 34.4, "HSE06": 32.6, "PBEsol": 33.1}], "agreement": {"margin": 1.0, "all methods": {"on_each_member's_sign": {"agree": 4, "disagree": 0}, "on_each_pair's_order": {"agree": 6, "disagree": 0}}, "HSE06 against r²SCAN": {"on_each_member's_sign": {"agree": 4, "disagree": 0}, "on_each_pair's_order": {"agree": 6, "disagree": 0}, "mean_difference": -0.65, "mean_absolute_difference_as_percent_of_the_mean_size": 4.3, "mean_absolute_difference_in_changes_between_members_as_percent_of_their_mean_size": 7.8}, "PBEsol against r²SCAN": {"on_each_member's_sign": {"agree": 4, "disagree": 0}, "on_each_pair's_order": {"agree": 6, "disagree": 0}, "mean_difference": -1.3, "mean_absolute_difference_as_percent_of_the_mean_size": 6.9, "mean_absolute_difference_in_changes_between_members_as_percent_of_their_mean_size": 12.5}}}, {"quantity": "the guest's mean stiffness against being moved alone, as a change in per cent from that of the atom that it replaces", "methods_and_checks": ["Each value is from VASP's force constants in that method, our T-matrix for one defect, and phono3py's Boltzmann equation, with our own sum over the three lowest branches. HSE06 and PBEsol take part of their force constants from r²SCAN, so the three aren't independent. Scattering by free carriers is left out, and for dopants that give them the measured added resistivity is typically four times r²SCAN's. For other impurities r²SCAN's is typically off by a factor of 1.6, either way. Both missed our pass mark of 1.5."], "members": [{"member": "β-Ga2O3", "note": "It's at 4i (0.0907, 0, 0.295).", "r²SCAN": -51.0, "HSE06": -49.0, "PBEsol": -47.0}, {"member": "ordered InGaZnO4", "r²SCAN": -46.0, "HSE06": -43.0, "PBEsol": -41.0}, {"member": "GaAs", "r²SCAN": -29.0, "HSE06": -28.0, "PBEsol": -24.0}, {"member": "GaN", "r²SCAN": -50.0, "HSE06": -49.0, "PBEsol": -46.0}], "agreement": {"margin": 2.0, "all methods": {"on_each_member's_sign": {"agree": 4, "disagree": 0}, "on_each_pair's_order": {"agree": 5, "disagree": 0, "too_close_to_tell": 1}}, "HSE06 against r²SCAN": {"on_each_member's_sign": {"agree": 4, "disagree": 0}, "on_each_pair's_order": {"agree": 5, "disagree": 0, "too_close_to_tell": 1}, "mean_difference": 1.75, "mean_absolute_difference_as_percent_of_the_mean_size": 4.0, "mean_absolute_difference_in_changes_between_members_as_percent_of_their_mean_size": 10.0}, "PBEsol against r²SCAN": {"on_each_member's_sign": {"agree": 4, "disagree": 0}, "on_each_pair's_order": {"agree": 5, "disagree": 0, "too_close_to_tell": 1}, "mean_difference": 4.5, "mean_absolute_difference_as_percent_of_the_mean_size": 10.2, "mean_absolute_difference_in_changes_between_members_as_percent_of_their_mean_size": 5.7}}}]}